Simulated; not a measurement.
{"formula": "CdTlSb", "space_group": "Pnma", "property": "Mössbauer parameters", "of": {"nucleus": "121Sb"}, "method": {"name": "r²SCAN+rVV10", "program": "dft", "known_error": "These runs use's own PAW data, which differ from the ground state's."}, "notes": ["The parameters are for atoms at rest. Velocities are for the γ ray of 37.13 keV. The coupling is eQVzz, for the ground level's tabulated quadrupole moment Q of −543 mb (Stone, IAEA, INDC(NDS)-0833, 2021).", "Spin–orbit coupling is left out, which can move the gradients at and beside Tl and Sb. In our tests it moved some heavy elements' by next to nothing, and Bi's in Bi₂Se₃ by over half."], "caution": "The crystal's structure or ground state is in some doubt; see the notes after the results.", "values": {"sites": {"Sb": {"isomer_shift_mm_per_s": -0.34, "quadrupole_coupling_mm_per_s": 1.01, "Vzz_1e21_V_per_m2": -2.3, "asymmetry": 0.13, "Vzz_axis": "along a (towards a neighbouring Cd)"}}}, "structure": {"cell": {"a": 8.481, "b": 4.897, "c": 8.288}, "sites": [["Cd", "4c", 0.157, 0.25, 0.0884], ["Tl", "4c", 0.0051, 0.25, 0.6743], ["Sb", "4c", 0.3022, 0.25, 0.4027]], "relaxed_in": "r²SCAN+rVV10", "starting_structure": "a measured one from the Crystallography Open Database"}, "ground_state": {"method": "r²SCAN+rVV10", "program": "dft", "energy_above_hull_meV_per_atom": 0, "magnetic_order": "none"}, "notes_on_the_results": {"notes": ["By Löwdin's projections in the DFT code, Sb's valence shell holds 1.74 s and 4.00 p electrons, of which the p orbital along the axis of Vzz holds 1.33 electrons, and the two across it 1.34 each on average. These counts move charge from anions to cations, so they compare only between sites with like neighbours, and to about 0.03 electron. In our tests an imbalance of under 0.2 electron followed the gradient poorly. In a few test crystals an s electron was worth about −19 mm/s of shift, and a p electron +1.", "The isomer shift is against InSb, from the density at the nucleus by a straight line that is fitted to the measured shifts of 16 sites. How well it ranks similar crystals hasn't been tested.", "The remaining notes are on the crystal's structure and ground state.", "The ground state's bands, in r²SCAN+rVV10, touch or overlap only slightly, and that functional can close a real gap."]}, "run_times": {"this_property": ["r²SCAN+rVV10 single point with electric field gradients (12 atoms, 576 k-points): 2.2 min on 4 vCPUs (Intel Xeon).", "r²SCAN+rVV10 single point with electric field gradients on a coarser k-mesh as a check (12 atoms, 250 k-points): 80 s on 4 vCPUs (Intel Xeon).", "r²SCAN+rVV10 single point (12 atoms, 128 k-points): 45 s on 4 vCPUs (AMD EPYC).", "Together these used 17 vCPU-minutes."]}}